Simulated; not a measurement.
{"formula": "BaSr2LaIn4", "space_group": "R-3m", "property": "optical response and colour of a metal", "method": {"name": "r²SCAN", "program": "dft", "known_error": "In our tests on 21 metals, its reflectance near 633 nm missed the measured one by 4 percentage points in the median, but by 19 to 28 in copper, TiN and AuAl₂, and in an earlier test by 38 in VN."}, "notes": ["The spectrum is that of independent particles, without local fields or spin–orbit coupling. The free electrons' damping isn't calculated, but taken as 0.1 eV. The transitions between bands are smeared by 0.1 eV, and their lifetimes, which would smooth peaks and dips, are left out.", "A reflectance is a flat surface's at normal incidence, and the colour is that of its mirror reflection in daylight. They and ε are means over polarisations. The film is free-standing and has that mean ε, and the sunlight is AM1.5G. The sphere is far smaller than the wavelength, and a value for a range is a mean over photon energy.", "r²SCAN misplaces the f levels of La, so the transitions from or to them are unreliable.", "The lowest plasmon is taken as the first energy at which ε₁ rises through zero with an ε₂ under 2, or under 5 if that zero is sharp. The strongest peak of energy loss can lie far higher. Over 8 eV ε₁ often grazes zero, so the plasmon can be many eV wide, and another zero could have counted. Its energy hasn't been tested against measurement."], "values": {"unscreened_plasma_energy_of_free_electrons_eV": 3.79, "polarisation_of_plasmon_and_onset": "none, as they are those of the mean ε", "lowest_plasmon_eV": 9.91, "interband_onset_eV": null, "reflectance_percent": {"450 nm": 60, "550 nm": 65, "633 nm": 64, "650 nm": 63}, "permittivity_at_633_nm": {"ε1": -8.9, "ε2": 21}, "interband_ε2": {"0.5 eV": 48, "0.75 eV": 24, "1 eV": 18, "1.25 eV": 19, "1.5 eV": 24, "2 eV": 19, "3 eV": 6.2, "5 eV": 4.5}, "plasmonic_quality_−ε1/ε2_at_633_nm": 0.43, "colour_CIELAB": {"L*": 84, "a*": -2, "b*": 3, "C*": 4}, "sunlight_absorbed_by_an_opaque_piece_percent": 38, "daylight_through_a_10_nm_film_percent": 28, "width_of_hyperbolic_range_eV": 0.0, "absorption_of_a_small_sphere_in_water_um2_per_um3": {"400 to 700 nm": 25, "700 to 1350 nm": 6.4}, "mean_interband_ε2_from_800_to_2500_nm": 24}, "structure": {"cell": {"a": 5.76, "c": 28.407}, "sites": [["Ba", "3a", 0, 0, 0], ["Sr", "6c", 0, 0, 0.2508], ["La", "3b", 0, 0, 0.5], ["In", "6c", 0, 0, 0.127], ["In", "6c", 0, 0, 0.3815]], "relaxed_in": "r²SCAN", "starting_structure": "a calculated one from the Alexandria database"}, "ground_state": {"method": "r²SCAN", "program": "dft", "energy_above_hull_meV_per_atom": 44, "magnetic_order": "none"}, "notes_on_the_results": {"notes": ["The free electrons' plasma energy is 3.79 eV (3.8 across c and 3.7 along c). The mean ε₁ first rises through zero at 1.28 eV, but with an ε₂ of 20 that is too damped to count as a plasmon. The lowest zero that is sharp, or has little loss, is the plasmon at 9.91 eV.", "Up to 8 eV, the mean ε₂ of the transitions between bands has local peaks of 25 at 1.6 eV and 5.0 at 4.8 eV. It is already over 1 at 0.3 eV, the lowest energy that is looked at, so no onset is given. A clear window, in which it stays under 1 just above the plasmon, is looked for only where the plasmon lies under 5 eV.", "Between 0.5 and 5 eV, a small sphere of it in water absorbs with its most prominent peak at 4.28 eV, where its cross-section for each volume is 94 μm² per μm³ and ε is −1.7 + 4.0i. The sphere's plasmon needs ε₁ near −3.5 and a small ε₂.", "From 1.21 eV to 1.34 eV, ε₁ is negative for one polarisation and positive for another. But to count as hyperbolic it has to be larger in size than ε₂ in both, and no such range is 0.05 eV wide. Within that stretch it comes nearest at 1.26 eV, where ε is −1.6 + 20i across c and 1.9 + 20i along c."]}, "run_times": {"this_property": ["r²SCAN single point with independent-particle optics (8 atoms, 256 k-points, 148 bands, k·p interpolation between the k-points): 1.8 min on 4 vCPUs (AMD EPYC)."]}}